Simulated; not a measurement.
{"formula": "BaPd3In2", "space_group": "P6/mmm", "property": "optical response and colour of a metal", "method": {"name": "r²SCAN", "program": "dft", "known_error": "In our tests on 21 metals, its reflectance near 633 nm missed the measured one by 4 percentage points in the median, but by 19 to 28 in copper, TiN and AuAl₂, and in an earlier test by 38 in VN."}, "notes": ["The spectrum is that of independent particles, without local fields or spin–orbit coupling. The free electrons' damping isn't calculated, but taken as 0.1 eV. The transitions between bands are smeared by 0.1 eV, and their lifetimes, which would smooth peaks and dips, are left out.", "The lowest plasmon is taken as the first energy at which ε₁ rises through zero with an ε₂ under 2, or under 5 if that zero is sharp. The strongest peak of energy loss can lie far higher. Over 8 eV ε₁ often grazes zero, so the plasmon can be many eV wide, and another zero could have counted. Its energy hasn't been tested against measurement."], "caution": "The crystal's structure or ground state is in some doubt; see the notes after the results.", "structure": {"cell": {"a": 5.999, "c": 4.239}, "sites": [["Ba", "1a", 0, 0, 0], ["Pd", "3g", 0.5, 0, 0.5], ["In", "2c", "1/3", "2/3", 0]], "relaxed_in": "r²SCAN", "starting_structure": "a calculated one from the Alexandria database"}, "values": {"unscreened_plasma_energy_of_free_electrons_eV": 4.6, "least_unscreened_plasma_energy_over_polarisations_eV": 2.5, "polarisation_of_plasmon_and_onset": "along c", "lowest_plasmon_eV": 9.97, "interband_onset_eV": null, "reflectance_percent": {"450 nm": 41, "550 nm": 57, "633 nm": 61, "650 nm": 61}, "permittivity_at_633_nm": {"ε1": -6.5, "ε2": 11}, "dip_in_reflectance": {"wavelength_nm": 440, "reflectance_percent": 40}, "interband_ε2": {"0.5 eV": 34, "0.75 eV": 26, "1 eV": 23, "1.25 eV": 23, "1.5 eV": 26, "2 eV": 10, "3 eV": 9.6, "5 eV": 5.1}, "plasmonic_quality_−ε1/ε2_at_633_nm": 0.61, "colour_CIELAB": {"L*": 80, "a*": -1, "b*": 15, "C*": 15}, "sunlight_absorbed_by_an_opaque_piece_percent": 40, "daylight_through_a_10_nm_film_percent": 39, "width_of_hyperbolic_range_eV": 0.0, "absorption_of_a_small_sphere_in_water_um2_per_um3": {"400 to 700 nm": 24, "700 to 1350 nm": 5.5}, "mean_interband_ε2_from_800_to_2500_nm": 26}, "ground_state": {"method": "r²SCAN", "program": "dft", "energy_above_hull_meV_per_atom": 16, "magnetic_order": "none"}, "notes_on_the_results": {"notes": ["A reflectance is a flat surface's at normal incidence, and the colour is that of its mirror reflection in daylight. They and ε are means over polarisations. The film is free-standing, and the sunlight is AM1.5G. The sphere is far smaller than the wavelength, and a value for a range is a mean over photon energy. The dip is the lowest clear local minimum from 390 to 750 nm, and its place is only rough.", "The crystal is so anisotropic that the film is calculated from the whole tensor of ε, and not from its mean. The film's value is the daylight that passes through flat grains which are much wider than the wavelength, averaged over all their orientations, for unpolarised light that falls face on. A single crystal 10 nm thick would pass 35 to 44%, depending on its orientation. A film whose grains are far smaller than its thickness would pass 40%, by Bruggeman's effective medium. We haven't tested either model of the grains against a measured film, and grains of a size between them can give a value outside both.", "The free electrons' plasma energy is 4.60 eV (2.5 across c and 7.1 along c). The plasmon is given for light polarised along c, where the crystal conducts best. That polarisation's ε₁ first rises through zero at 3.85 eV, but with an ε₂ of 4.5 that is too damped to count as a plasmon. With such a loss a zero counts only if its width is under a fifth of its energy, and this one's width is 1.70 eV. The lowest zero that is sharp, or has little loss, is the plasmon at 9.97 eV.", "Up to 8 eV, the mean ε₂ of the transitions between bands has local peaks of 32 at 1.4 eV and 10 at 3.4 eV. For light polarised along c, the ε₂ of the transitions between bands is already over 1 at 0.3 eV, the lowest energy that is looked at, so no onset is given. A clear window, in which it stays under 1 just above the plasmon, is looked for only where the plasmon lies under 5 eV.", "At 633 nm, by axis, ε is −0.05 + 13i across c and −20 + 5.5i along c. Depending on the polarisation, it reflects 47% across c and 89% along c, a contrast of 42 points.", "Between 0.5 and 5 eV, a small sphere of it in water absorbs with its most prominent peak at 2.63 eV, where its cross-section for each volume is 41 μm² per μm³ and ε is −4.1 + 3.3i for the polarisation that absorbs most. By 5 eV that cross-section has risen further, to 80. The sphere's plasmon needs ε₁ near −3.5 and a small ε₂.", "From 2.24 eV to 3.40 eV, ε₁ is negative for one polarisation and positive for another, and that is the widest of several such stretches. But to count as hyperbolic it has to be larger in size than ε₂ in both, and no such range is 0.05 eV wide. Within that stretch it comes nearest at 2.68 eV, where ε is 3.0 + 10i across c and −3.4 + 3.7i along c.", "The remaining notes are on the crystal's structure and ground state.", "The crystal lies 16 meV per atom above another structure of this formula, one from our own calculations in space group P6mm."]}, "run_times": {"this_property": ["r²SCAN single point with independent-particle optics (6 atoms, 640 k-points, 104 bands, k·p interpolation between the k-points): 53 s on 4 vCPUs (AMD EPYC)."]}}